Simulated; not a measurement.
{"formula": "AgTaO3", "space_group": "R3c", "property": "relaxed structure and ground state", "method": {"name": "revPBE", "program": "dft", "in_general": "The crystal is relaxed with density functional theory in a plane-wave PAW code, using revPBE, a GGA functional, with spin. DFT starts from a learned potential's guess (PET-MAD or PET-OMat) where that lies near the starting structure, and from the starting structure too where the guess goes far. A few collinear magnetic orders are tried wherever a moment survives, and the relaxation keeps the starting symmetry unless such an order lowers it. All this is at 0 K, for perfectly ordered crystals, without zero-point energy, spin–orbit coupling, a Hubbard U or long-range dispersion forces."}, "structure": {"cell": {"a": 5.621, "c": 14.008}, "sites": [["Ag", "6a", 0, 0, 0], ["Ta", "6a", 0, 0, 0.2534], ["O", "18b", -0.0005, 0.4497, 0.4945]], "relaxed_in": "revPBE", "starting_structure": "a measured one from the Crystallography Open Database", "before_relaxation": {"space_group": "R3c", "cell": {"a": 5.528, "c": 13.716}, "sites": [["Ag", "6a", 0, 0, 0], ["Ta", "6a", 0, 0, 0.2492], ["O", "18b", 0.0097, 0.4499, 0.4982]]}}, "values": {"volume_Å3_per_atom": 12.78, "density_g_per_cm3": 8.76, "formation_energy_eV_per_atom": -1.849, "band_gap_eV": 2.24, "least_direct_gap_eV": 2.37, "magnetic_order": "none"}, "measured": ["Measured at an unlisted temperature: a = 5.528 Å and c = 13.716 Å (Zeitschrift für Kristallographie 177, 53, 1986; COD 8103400). The relaxed volume is 5.6% larger. In the measured cell, the relaxed fractional coordinates put every atom within 0.08 Å of its measured place."], "notes_on_the_results": {"notes": ["Relaxed AgTaO₃: space group R3c, 10 atoms in the primitive cell, 12.78 Å³ per atom, 8.76 g/cm³", "Neighbours: Ag has 9 O (3 at 2.53, 3 at 2.79 and 3 at 2.92 Å) [3 more O at 3.09 Å]. Ta has 6 O (3 at 1.95 and 3 at 2.09 Å) [TaO₆ octahedron, angles 86 to 94°]. O has 2 Ta at 1.95 and 2.09 Å (163° apart) and 3 Ag (1 at 2.53, 1 at 2.79 and 1 at 2.92 Å). The shortest Ag–Ta distance is 3.43 Å, Ag–Ag 4.00 Å and Ta–Ta 4.00 Å.", "Formation energy: −1.849 eV per atom, from fcc Ag (space group Fm-3m), bcc Ta (space group Im-3m) and O₂ molecules.", "Magnetism: no moments survive from a start with parallel spins.", "Band gap (revPBE): 2.24 eV, indirect, from a point near k = (0.53, 0, 0.11) to Γ. The least direct gap is 2.37 eV, at Γ. Here k is in the reciprocal axes of the conventional cell."]}, "run_times": {"this_calculation": ["revPBE single point (10 atoms, 4×4×4 k-mesh, spin-polarised): 5 s on 4 vCPUs (AMD EPYC).", "revPBE relaxation, 2 runs (10 atoms): 8 s (4×4×4 k-mesh, 9 steps) and 8 s (7×7×7 k-mesh, 2 steps) on 4 vCPUs (AMD EPYC).", "revPBE single point with band energies, 2 runs (10 atoms, 4×4×4 k-mesh): 5 s (bands at 21 k-points) and 7 s (bands at 61 k-points) on 4 vCPUs (AMD EPYC).", "Together these used 2.2 vCPU-minutes."]}}